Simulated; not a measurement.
{"formula": "PtZn8Ga2", "space_group": "C2/m", "property": "orbital make-up of the electronic states", "method": {"name": "r²SCAN, with Löwdin's projections of the states", "program": "our DFT code", "known_error": "In our tests on 61 crystals, our DFT code and VASP agreed within 0.05 eV on a centre and 1 point on a share nine times in ten, but another choice of orbitals often changes a share by 10 to 60% of itself, and typically moves a centre by 0.1 eV, or by 0.3 for an early metal's d and 0.7 for a metal's p."}, "notes": ["Our DFT code projects the states on free atoms' orbitals, made orthogonal by Löwdin's method, and our own script averages over energy, so counts and shares are approximate.", "A shell's centre is the mean energy of the middle 80% of its filled states, over all its element's atoms, and its marks are the means around their 10% and 90% points. Its count includes its share of the bonds, so a formally empty shell has one too.", "In our tests against measurement (in arXiv:1505.05245 and arXiv:2007.11150), r²SCAN put the d states of Zn and Cd 1.6 to 3.2 eV too high.", "Energies are from the Fermi level, and states are counted down to −12 eV, or −17 for Zn 3d, Ga 4s and Ga 4p. A shell may have gaps between its marks, so its centre is a mean and needn't be a level. Weight in a distant band can pull a mark far out, and the centre too.", "Densities of states are of both spins, and are converged to about 5%, except beside narrow peaks and in dips. Those at the Fermi level are averaged over about 0.1 eV, so beside a steep edge they take in its tail.", "These states are calculated without spin–orbit coupling, which would split Pt 5d."], "caution": "Some of these results are doubtful; see the notes after them.", "values": {"filled_shells": {"Pt 5d": {"electrons_per_atom": 9.4, "centre_eV": -3.71, "lower_mark_eV": -6.2, "upper_mark_eV": -2.2}, "Zn 3d": {"electrons_per_atom": 10.0, "centre_eV": -7.77, "lower_mark_eV": -8.4, "upper_mark_eV": -7.2}, "Ga 4s": {"electrons_per_atom": 1.7, "centre_eV": -6.46, "lower_mark_eV": -10.0, "upper_mark_eV": -1.9}, "Ga 4p": {"electrons_per_atom": 3.2, "centre_eV": -3.76, "lower_mark_eV": -8.3, "upper_mark_eV": -0.8}}, "states_at_the_fermi_level_per_eV_per_atom": 0.24, "mean_states_per_eV_per_atom_in_ranges_from_the_fermi_level": {"−1.5 to 0 eV": 0.28, "−0.3 to 0 eV": 0.25, "0 to 0.3 eV": 0.24, "0 to 1.5 eV": 0.26}, "shares_at_the_fermi_level_percent": {"Ga 4p": 27, "Pt 5d": 6, "Ga 4s": 5, "Zn 3d": 2, "the rest": 61}, "states_at_the_fermi_level_per_eV_per_atom_of_its_element": {"Pt 5d": 0.15, "Zn 3d": 0.007, "Ga 4s": 0.06, "Ga 4p": 0.35}}, "structure": {"cell": {"a": 17.2, "b": 4.404, "c": 4.764, "beta": 105.5}, "sites": [["Pt", "2a", 0, 0, 0], ["Zn", "4i", 0.0806, 0, 0.6066], ["Zn", "4i", 0.1532, 0, 0.1786], ["Zn", "4i", 0.2487, 0, 0.8414], ["Zn", "4i", 0.4725, 0, 0.7259], ["Ga", "4i", 0.3219, 0, 0.4286]], "relaxed_in": "r²SCAN", "starting_structure": "a calculated one from the Alexandria database"}, "ground_state": {"method": "r²SCAN", "program": "our DFT code", "energy_above_hull_meV_per_atom": 77, "magnetic_order": "none"}, "notes_on_the_results": {"notes": ["Within 1.5 eV of the Fermi level the density of states, per eV and atom and averaged over about 0.1 eV, is highest (0.35) at the lower end of that range. Within 1.5 eV of the Fermi level it is lowest (0.24) at −0.05 eV.", "The rest of the states lies in shells that aren't named, such as most elements' outer s, or in no orbital, as between the atoms. At the Fermi level it is so large that the named shells are a poor description. Most metals' empty p shells aren't projected on, so their neighbours' counts and shares take in part of that weight."]}, "run_times": {"this_property": ["Our DFT code, r²SCAN single point with density of states (11 atoms, 8×8×8 k-mesh, 3,584-point k-mesh for the density of states): 72 s on 16 vCPUs (Intel Xeon)."]}}